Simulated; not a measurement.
{"formula": "MgCdSe2", "space_group": "P-4m2", "property": "point defect", "of": {"defect": "Cd vacancy"}, "method": {"name": "HSE06 supercell at one k-point, with the atoms held where r²SCAN+rVV10 left them after a search in PBEsol, and corrected for its size", "program": "VASP 6.6.1, with our DFT code for the band gap and the permittivities, and pydefect 0.10.1 for the correction", "known_error": "This sort of defect wasn't checked systematically, but donors' levels deeper than 0.1 eV were 0.3 eV from measured ones on average, and anion vacancies' 0.5 eV; it binds localised holes less deeply than our study in r²SCAN, by up to 2 eV in the widest gaps."}, "notes": ["Charges from +4 to −2 were calculated, in a supercell of 48 atoms whose images lie 11.3 Å apart. There, at one mean-value k-point, away from Γ, VASP relaxed 44 defect structures with PBEsol, and then, with r²SCAN+rVV10, the best at each charge that the defect held. A relaxation stops, often at its first step in the second functional, once it is predicted to gain under 4 meV more in the first or 8 meV in the second, and that gain is counted. One that runs out of steps may have up to 50 meV left. The size correction (after Kumagai and Oba) uses a static permittivity of 7.9 to 8.1 by axis.", "VASP then ran HSE06 on six of the defect's structures and on the perfect cell, with the atoms held. Those are the states that were stable in r²SCAN or might become so, and the hybrid hasn't tested any other charge. The valence-band top is the perfect cell's highest level, moved by r²SCAN's step from its k-point to the true top, and the gap of 2.5 eV is HSE06's by our DFT code.", "The remaining notes are on the crystal's structure and ground state.", "The gap in r²SCAN+rVV10 is typically 20 to 30% too narrow, by our tests."], "caution": "Some of these results are doubtful; see the notes after them.", "structure": {"cell": {"a": 4.263, "c": 5.982}, "sites": [["Mg", "1a", 0, 0, 0], ["Cd", "1c", 0.5, 0.5, 0.5], ["Se", "2g", 0, 0.5, 0.2389]], "relaxed_in": "r²SCAN+rVV10", "starting_structure": "a calculated one, made by putting other elements into a structure from the Materials Project or the Crystallography Open Database and relaxing it with the learned potential PET-OMat"}, "values": {"host_band_gap_eV": 2.49, "stable_charges": [2, 0, -2], "further_charges_may_be_stable": true, "transition_levels": [{"charges": "+2/0", "above_valence_band_eV": 0.77, "below_conduction_band_eV": 1.73}, {"charges": "0/-2", "above_valence_band_eV": 1.14, "below_conduction_band_eV": 1.36}]}, "ground_state": {"method": "r²SCAN+rVV10", "program": "our DFT code", "energy_above_hull_meV_per_atom": 14, "magnetic_order": "none"}, "notes_on_the_results": {"notes": ["As the Fermi level rises through the gap, the defect's charge goes from +2 to 0, then −2. (+2/0) lies 0.77 eV above the valence-band top and 1.73 eV below the conduction-band bottom. It takes more than one electron at once, and there the charge +1 lies at most 0.77 eV higher (which is what a free hole adds to the charge of 0), so the size of any negative U isn't known. (0/−2) lies 1.14 eV above the valence-band top and 1.36 eV below the conduction-band bottom. It takes more than one electron at once, but there the charge −1 lies 0.00 eV higher, so near that a negative U isn't shown.", "Counting from the valence-band top, the study from r²SCAN+rVV10's energies, in the same gap, has (+2/−1) unsettled at 0.60 eV; (−1/−2) at 1.52 eV. That study's energy at a charge of −1 isn't plain r²SCAN's, whose self-interaction tends to spread a carrier. The trapped hole's energy is taken from its orbital, as calculated in the same structure without that carrier.", "At a charge of −2, its 4 nearest Se (at first 2.64 Å away) move about 0.2 Å inwards. At a charge of 0, its 4 nearest Se (at first 2.64 Å away) move by 0.1 to 0.7 Å inwards, and two Se have formed a bond of 2.42 Å. At a charge of +2, one Se atom nearby moves 3.4 Å, into the empty site, and then has 3 Se at 2.54 to 2.60 Å.", "With self-interaction taken out, the study in r²SCAN traps a hole 1.52 eV from the valence-band top, at a charge of −1. Methods can differ by half an eV or more on such a carrier, even on one structure.", "At a charge of 0 at least one starting structure didn't settle, or rearranged the whole cell, and is left out. At a charge of 0 or above, the vacancy's holes can bond the anions around it in many ways. So further starting structures brought those anions together, or moved one towards the empty site. The most promising new structures, if any, were also relaxed in r²SCAN+rVV10, and count where it finds them clearly lower. A still lower one isn't ruled out.", "At a charge of +2 it has in effect become Se on Cd's site beside a vacancy of Se. No barrier to that change was calculated, so a plain vacancy may persist, with other levels. Only the nearest neighbours are listed, so longer bonds may be left out.", "HSE06 often makes so wide a gap too narrow, by a few tenths of an eV or, in the widest, by over 2 eV, so levels may lie further from one edge or both than is given, and one just inside the true gap may be missed."]}, "run_times": {"this_property": ["Our DFT code, r²SCAN single point, 2 runs (4 atoms): 6 s (96 k-points) and 6 s (360 k-points) on 4 vCPUs.", "Our DFT code, r²SCAN single point with band energies, 3 runs (4 atoms): from 7 s (96 k-points, bands at 78 k-points) to 11 s (245 k-points, bands at 4 k-points) on 4 vCPUs, summing to 27 s.", "Our DFT code, HSE06 single point (4 atoms, 108 k-points): 13 s on 16 vCPUs (AMD EPYC).", "Our DFT code, r²SCAN DFPT Γ-point phonons, permittivity and Born charges with their ground state (4 atoms, 150 k-points, further k-points of its own for the field's response): 60 s on 4 vCPUs (AMD EPYC).", "pydefect, finite-size charge corrections, 52 runs: 2 to 5 s each on 4 vCPUs, summing to 2.1 min.", "Its runs, timed or not, include those on the perfect crystal, and the semilocal search for the defect's structures."]}}